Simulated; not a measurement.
{"formula": "BiCdO2Cl", "space_group": "P2_1/m", "property": "large polarons", "method": {"name": "r²SCAN+rVV10, by Fröhlich's model and Feynman's solution of it, from the band masses, the Born charges and the vibrations at Γ, with the response to a field in r²SCAN", "program": "dft", "known_error": "In our tests on six simple semiconductors and halides, the electrons' coupling lay within 20% of the value that follows from measurements in five (listed by Devreese, arXiv:cond-mat/0004497) and was half of it in CuCl (whose measured phonon we took from memory), and holes, edges of d or f bands and compounds of Pb, Bi or Po weren't tested."}, "notes": ["Spin–orbit coupling is left out. Where an edge is made of the levels of Bi, other than s levels, it can change that carrier's mass severalfold, and the other values change with the mass.", "Masses are in electron masses, at the polar phonons' energy from each band edge, and α is the Fröhlich coupling. The model leaves out short-range forces, which can trap a carrier whatever its α.", "Here k is in the reciprocal vectors of the cell that is given.", "The remaining notes are on the crystal's structure and ground state.", "Without spin–orbit coupling, a wide gap in r²SCAN+rVV10 of an oxide of Bi is typically within about 10% of the measured edge of absorption."], "structure": {"cell": {"a": 6.035, "b": 4.132, "c": 7.586, "beta": 101.66}, "sites": [["Bi", "2e", 0.193, 0.25, 0.406], ["Cd", "2e", 0.1616, 0.25, 0.9083], ["O", "2e", 0.956, 0.25, 0.5921], ["O", "2e", 0.9876, 0.25, 0.1467], ["Cl", "2e", 0.5448, 0.25, 0.8171]], "relaxed_in": "r²SCAN+rVV10", "starting_structure": "a measured one from the Crystallography Open Database"}, "values": {"electron_frohlich_coupling": 2.46, "electron_polaron_binding_meV": 103, "electron_polaron_mass_m_e": 1.1, "hole_frohlich_coupling": 4.12, "hole_polaron_binding_meV": 176, "hole_polaron_mass_m_e": 6.1, "mean_longitudinal_polar_phonon_meV": 40}, "ground_state": {"method": "r²SCAN+rVV10", "program": "dft", "energy_above_hull_meV_per_atom": 0, "magnetic_order": "none"}, "notes_on_the_results": {"notes": ["ε∞ is 4.46 and ε₀ is 14.7, and 1/ε∞ − 1/ε₀, as a mean over directions, is 0.153. The longitudinal polar modes that screen most lie between 13 and 70 meV. One mean stands for them only roughly.", "Electrons, at the zone-boundary point k = (0, 0, 0.5): the conductivity mass is 0.67, and α uses ⟨√m⟩² = 0.68. Summed over the polar modes, α is 2.46, and with a mean phonon of 40 meV the length √(ħ/2mω) is 11.8 Å. The polaron is bound by 103 meV, and its mass is 1.1. Another valley at Γ, 0.11 eV further from the gap, is left out.", "Holes, at a point near k = (0.19, 0, 0.23): the conductivity mass is 2.2, and α uses ⟨√m⟩² = 1.9. Summed over the polar modes, α is 4.12, and with a mean phonon of 40 meV the length √(ħ/2mω) is 7.0 Å. The polaron is bound by 176 meV, and its mass is 6.1. Another valley at a point near k = (0.37, 0.45, 0.17), 0.13 eV further from the gap, is left out.", "Each band within 0.12 eV of an edge is calculated out to 0.4 Å⁻¹ from it, and interpolated smoothly between the calculated directions. The conductivity mass is from the carriers' mean squared speed in those bands, by Boltzmann's weights. Their kT is set to two fifths of the phonons' energy, so that a parabolic band's current would be carried at that energy.", "For the coupling and the range of masses, a band is taken as a parabola in each direction, which understates α and the polaron's mass where it flattens further out. Where it doesn't reach the phonons' energy, the parabola is fitted where it comes nearest to that, and is rough. In the coupling, a split-off band counts by its Boltzmann factor at 300 K, or is left out if it's over 0.04 eV away and flat in some direction. A polaron's mass is the conductivity mass times the factor that Feynman's whole solution gives for the ellipsoid that best fits its band."]}, "run_times": {"this_property": ["r²SCAN+rVV10 finite-difference Γ-point phonons with their ground state (10 atoms, 48 k-points): 68 s on 16 vCPUs (Intel Xeon).", "r²SCAN DFPT permittivity and Born charges with their ground state (10 atoms, 48 k-points, further k-points of its own for the field's response): 30 s on 16 vCPUs (Intel Xeon).", "r²SCAN+rVV10 single point with band energies, 2 runs (10 atoms, 48 k-points): 9 s (bands at 105 k-points) and 12 s (bands at 196 k-points) on 16 vCPUs (Intel Xeon).", "r²SCAN+rVV10 single point with band energies, 6 runs (10 atoms, 48 k-points): from 4 s (bands at 5 k-points) to 8 s (bands at 60 k-points) on 4 vCPUs (AMD EPYC), summing to 35 s.", "Together these used 34 vCPU-minutes."]}}